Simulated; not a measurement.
{"reaction": "[MoO₂(OH)₂(H₂O)] + C₆H₈O₇ ⇌ [MoO₂(C₆H₇O₇)(OH)] + 2 H₂O", "what": "Exchange of hydroxide, oxide or water for C₆H₈O₇, to give Mo(VI) with 1 × citrate, at a net charge of 0", "ligand": {"name": "citrate", "as_a_neutral_molecule": "C₆H₈O₇", "SMILES_without_its_movable_protons,_and_with_its_donors_numbered": "[O-:1]C(CC([O-:4])=[O:5])(CC([O-:6])=[O:7])C([O-:2])=[O:3]"}, "about": "An equilibrium in water at 25 °C and infinite dilution, of the sort that decides what wet etches, cleans and polishes dissolve and keep in solution. A complex here has one central atom, and is given in its lowest form found, with whatever number of bound waters that has. Ions and ligands are crossed to fill series, so many of these species would really precipitate, polymerise or react further, or form too slowly to be seen, and none of that is considered.", "series": ["Exchange of hydroxide, oxide or water for C₆H₈O₇, to give M(VI) with 1 × citrate, at a net charge of 0", "Exchange of hydroxide, oxide or water for L, with a charge of 0, to give Mo(VI) with 1 × L, at a net charge of 0", "Exchange of hydroxide, oxide or water for C₆H₈O₇, to give Mo(VI) with n × citrate, at a net charge of 0", "Exchange of hydroxide, oxide or water for C₆H₈O₇, to give Mo(VI) with 1 × citrate, at a net charge of q"], "method": {"solvent": "There are two models of the water, both inside a continuum. The fuller one gives each solute 12 explicit outer waters, beyond any that are bound to its centre. The other has no outer waters. The continuum has no hydrogen bonds, and hydrates small or highly charged ions too weakly, so without outer waters a reaction that neutralises charge is often too favourable by many powers of ten.", "structures": "The learned potential OrbMol-v2, with a cheap continuum and corrections from DFT, searched the number of bound waters, the donors, the protons' places, the shape and the conformation. The lowest forms were then relaxed in B3LYP-D4 by PySCF, in C-PCM water with SMD's radii, with def2-SVP on H to F, def2-TZVP on heavier atoms (less the main groups' f functions), and diffuse functions on N, chalcogens and halogens. They were ranked by their free energy in ωB97M-V, the main method, less 8 kJ/mol for each bound water, which is our estimate of its gain from outer waters. The lowest was given outer waters, as were any close second and any likely form with one or two more bound waters, which may last only among outer ones. The lowest of those was then taken, by that method and the potential's vibrations, or by DFT's own where those were in doubt. It's used in every method. The model with no outer waters uses the form from which that cluster was begun, which needn't be its own lowest. Except under its clusters, a species is described below as it is with no outer waters.", "outer_waters": "The learned potential searched about 250 arrangements of the outer waters on that form, and B3LYP-D4 relaxed the whole of the likeliest cluster in which the solute keeps its protons and ligands. Its vibrations are from one-sided differences of DFT's forces, less the potential's estimate of their anharmonic error. A solute X has the chemical potential of X(H₂O)₁₂, less that of (H₂O)₁₂ at a twelfth of the liquid's concentration. One minimum so stands for the liquid's many arrangements. Bound waters may come off as it relaxes, which leaves more than 12 outer ones, and those further ones are subtracted at water's own chemical potential. The solute's conformation isn't searched again among the waters, so it may keep an inner hydrogen bond that they would really open. A free ligand, or an ion with only water's ligands, usually has the mean of two or three independent searches. Any CCSD(T) value with outer waters is ωB97M-V's, plus what CCSD(T) changes in the reaction without them, in which each proton is for this counted as H₃O⁺ less H₂O. There is none if a species has another form among the waters.", "free_energies": "All methods share the terms for nuclear motion: a rigid rotor with B3LYP-D4's unscaled harmonic vibrations, from differences of its forces, with Grimme's free-rotor entropy for modes under about 100 cm⁻¹. Small imaginary wavenumbers, which waters' nearly free turns often give, count as real. The terms include the spin's multiplicity and the symmetry number, which for a complex and its clusters is that of its donors on the nearest ideal polyhedron, halved if it's chiral and its ligand isn't. A linear complex has the whole molecule's, if that is larger. Other forms, conformers and orbital degeneracy aren't counted. Solutes are at 1 mol/L, and water is the pure liquid.", "stand_ins": "So it searched again, with a closed-shell element standing in for the centre, for the outer waters of [MoO₂(OH)₂(H₂O)], and for the outer waters of [MoO₂(C₆H₇O₇)(OH)]. DFT relaxed both results with the real element, and the second was taken if it was clearly lower or a new form.", "open_forms": "Where one of the free ligand's lowest forms was closed by a hydrogen bond from an acidic OH, its open conformers were searched too, and the lowest was also given outer waters, unless it lay far higher.", "energies": "Final energies are single points by PySCF, in the def2-TZVPD basis with density fitting, in SMD's continuum of water at 25 °C, with SMD18's radii for Br and I and at least 2 Å for each metal. Elements past Kr have def2's scalar-relativistic core potentials, and there is no other relativity, no spin–orbit coupling and no counterpoise correction. The second continuum is C-PCM, with 1.2 times the van der Waals radii (1.32 Å for H, and at least 2.4 Å for metals) and no surface tensions. The values in a vacuum are on the same structures. There most ions with two or more negative charges don't bind their last electrons, which only the basis holds in.", "water": "With outer waters, a water molecule's chemical potential is the step from (H₂O)₁₂ to (H₂O)₁₃, by the means of about 16 searches of each. Without them, it's that of one molecule in the continuum, at 55.34 mol/L.", "properties": "Charges, spins and Wiberg's bond orders are of ωB97M-V's orbitals in SMD, in intrinsic atomic orbitals that are built on the free atoms' Hartree–Fock orbitals. The frontier levels are that calculation's too, where the lowest empty one is often a diffuse state, and the dipole is about the centre of mass.", "tests": "Of 464 species that were searched again with twice the starts, 13 came out over 14 kJ/mol lower with outer waters, which is 2.5 powers of ten in a constant, and 13 as much higher. The largest fall was 25 kJ/mol. Of 925 searches of outer waters on ions that had several, 1 ended over 25 kJ/mol above their middle one, or the lower of two. Such a stray is left out, but wouldn't be noticed in a complex with a ligand, which nearly always has only one. In 189 reactions with no outer waters, ωB97M-V/def2-QZVPPD was 2.9 kJ/mol from the main method on average (4.2% of their free energies' mean size). In 189 reactions with no outer waters, ωB97M-V by Psi4 was 0.9 kJ/mol from the main method on average (1.3% of their free energies' mean size).", "runs": "The runs below include those on rival forms, whose warnings needn't apply to the forms that are used."}, "results": [{"model": "with 12 outer waters", "equation": "[MoO₂(OH)₂(H₂O)] + C₆H₈O₇ ⇌ [MoO₂(C₆H₇O₇)(OH)] + 2 H₂O", "known_error": "We found too few measured constants of this sort to check it. As a rough guide, this is the check of our binding constants. Against 553 binding constants that were measured, or follow from measured constants, ωB97M-V's values with 12 outer waters were 2.5 powers of ten off on average (50% of their mean size), with a mean error of +1.8.", "scatter": "Independent searches of one solute's outer waters scatter by about 6 kJ/mol, which here is a standard deviation of about 1.4 in the value.", "log₁₀ K of exchange": {"ωB97M-V": 7.7, "PBE0-D3(BJ)": 7.6, "r²SCAN-D4": 8.3}, "agreement": "The 3 methods agree in sign, and span 0.7, or 9% of ωB97M-V's value. They share the structures and the model of the water, whose errors aren't in that spread."}, {"model": "with no outer waters", "equation": "[MoO₂(OH)₂(H₂O)] + C₆H₈O₇ ⇌ [MoO₂(C₆H₇O₇)(OH)] + 2 H₂O", "known_error": "We found too few measured constants of this sort to check it. As a rough guide, this is the check of our binding constants. Against 553 binding constants that were measured, or follow from measured constants, ωB97M-V's values with no outer waters were 9.3 powers of ten off on average (185% of their mean size), with a mean error of +9.3.", "log₁₀ K of exchange": {"ωB97M-V": 4.4, "PBE0-D3(BJ)": 4.4, "r²SCAN-D4": 4.7, "LC-ωPBE-D3(BJ)": 5.5}, "agreement": "The 4 methods agree in sign, and span 1.1, or 25% of ωB97M-V's value. They share the structures and the model of the water, whose errors aren't in that spread.", "in_another_continuum": {"ωB97M-V in C-PCM": 5.3}}], "free_energy's_parts_kJ_per_mol": {"ωB97M-V energy in a vacuum": -3.4, "ωB97M-V SMD solvation": -19.3, "B3LYP-D4 nuclear motion, with spin and symmetry": -2.3, "total with no outer waters": -25.0, "ωB97M-V change to the model with outer waters": -19.1, "total with 12 outer waters": -44.1}, "species": [{"species": "[MoO₂(OH)₂(H₂O)]", "spin": "singlet", "coordination_number": 5, "shape": "distorted trigonal bipyramidal", "opposite_each_other": ["H₂O and O"], "bonds_to_the_centre": [{"donor": "O", "B3LYP-D4_lengths_Å": [1.7, 1.703], "ωB97M-V_bond_orders": [1.75, 1.68]}, {"donor": "OH", "B3LYP-D4_lengths_Å": [1.896, 1.897], "ωB97M-V_bond_orders": [0.8, 0.8]}, {"donor": "H₂O", "B3LYP-D4_lengths_Å": [2.483], "ωB97M-V_bond_orders": [0.14]}], "ωB97M-V_charges_e": {"Mo": 1.93, "O, on average": -0.63, "OH, on average": -0.39, "H₂O": 0.1}, "most_positive_proton": {"on": "O", "ωB97M-V_charge_e": 0.43, "B3LYP-D4_bond_length_Å": 0.971}, "ωB97M-V_levels_eV": {"highest filled": -11.196, "lowest empty": 0.038}, "ωB97M-V_dipole_D": 10.47, "ωB97M-V_SMD_solvation_energy_kJ_per_mol": -120.3, "B3LYP-D4_zero_point_energy_kJ_per_mol": 149.5, "symmetry_number": 1, "searched": {"relaxations by the learned potential": 264, "constitutions ranked by DFT": 19, "forms that DFT began to relax": 7}, "other_forms": [{"form": "[MoO₂(OH)₂]", "spin": "singlet", "shape": "tetrahedral", "donors": {"O": 2, "OH": 2}, "free_energy_above_it_with_no_outer_waters_kJ_per_mol": {"ωB97M-V": -6.1, "PBE0-D3(BJ)": -9.2, "r²SCAN-D4": -2.3, "LC-ωPBE-D3(BJ)": -9.4}}, {"form": "[MoO₂(OH)₂(H₂O)₂]", "spin": "singlet", "shape": "octahedral", "donors": {"O": 2, "OH": 2, "H₂O": 2}, "free_energy_above_it_with_no_outer_waters_kJ_per_mol": {"ωB97M-V": 10.7, "PBE0-D3(BJ)": 14.3, "r²SCAN-D4": 7.0, "LC-ωPBE-D3(BJ)": 12.9}}], "forms_compared_with_outer_waters": {"about": "Each is from its own search, and as DFT left it. Their free energies are by ωB97M-V and the learned potential's vibrations, and are unsure by about 10 kJ/mol. ", "forms": [{"form": "[MoO₂(OH)₂(H₂O)]", "spin": "singlet", "shape": "trigonal bipyramidal", "donors": {"O": 2, "OH": 2, "H₂O": 1}, "free_energy_kJ_per_mol": 0}, {"form": "[MoO₂(OH)₂(H₂O)₂]", "spin": "singlet", "shape": "octahedral", "donors": {"O": 2, "OH": 2, "H₂O": 2}, "free_energy_kJ_per_mol": 9}]}, "its_clusters_with_outer_waters": [{"hydrogen_bonds_given_to_the_outer_waters": 4, "hydrogen_bonds_taken_from_them": 5, "ωB97M-V_charge_on_them_e": 0.09, "B3LYP-D4_bonds_to_the_centre_Å": {"O": [1.704, 1.709], "OH": [1.871, 1.904], "H₂O": [2.471]}, "ωB97M-V_chemical_potential_less_that_with_no_outer_waters_kJ_per_mol": 11.8}, {"hydrogen_bonds_given_to_the_outer_waters": 4, "hydrogen_bonds_taken_from_them": 5, "ωB97M-V_charge_on_them_e": 0.13, "B3LYP-D4_bonds_to_the_centre_Å": {"O": [1.706, 1.715], "OH": [1.875, 1.879], "H₂O": [2.465]}, "ωB97M-V_chemical_potential_less_that_with_no_outer_waters_kJ_per_mol": 10.9}]}, {"species": "C₆H₈O₇", "spin": "singlet", "the_ligands'_movable_protons_are_on": {"alcohol O": 1, "carboxyl O (like atom 4)": 2, "carboxyl O (like atom 2)": 1}, "most_positive_proton": {"on": "O", "ωB97M-V_charge_e": 0.437, "B3LYP-D4_bond_length_Å": 0.977}, "ωB97M-V_most_negative_donor's_charge_e": -0.63, "ωB97M-V_levels_eV": {"highest filled": -10.718, "lowest empty": 0.805}, "ωB97M-V_dipole_D": 6.27, "ωB97M-V_SMD_solvation_energy_kJ_per_mol": -93.7, "B3LYP-D4_zero_point_energy_kJ_per_mol": 398.0, "symmetry_number": 1, "searched": {"relaxations by the learned potential": 528, "constitutions ranked by DFT": 5, "forms that DFT began to relax": 12}, "other_forms": [{"form": "C₆H₈O₇", "spin": "singlet", "the_ligands'_movable_protons_are_on": {"alcohol O": 1, "carboxyl O (like atom 4)": 2, "carboxyl O (like atom 2)": 1}, "conformation": "closed by a hydrogen bond from an acidic OH to another of its oxygens", "free_energy_above_it_with_no_outer_waters_kJ_per_mol": {"ωB97M-V": 4.2, "PBE0-D3(BJ)": 1.1, "r²SCAN-D4": 2.1, "LC-ωPBE-D3(BJ)": 2.2}}], "forms_compared_with_outer_waters": {"about": "Each is from its own search, and as DFT left it. Their free energies are by ωB97M-V and the learned potential's vibrations, and are unsure by about 10 kJ/mol. ", "forms": [{"form": "C₆H₈O₇", "spin": "singlet", "the_ligands'_movable_protons_are_on": {"alcohol O": 1, "carboxyl O (like atom 4)": 2, "carboxyl O (like atom 2)": 1}, "free_energy_kJ_per_mol": 0}, {"form": "C₆H₈O₇", "spin": "singlet", "the_ligands'_movable_protons_are_on": {"alcohol O": 1, "carboxyl O (like atom 4)": 2, "carboxyl O (like atom 2)": 1}, "conformation": "closed by a hydrogen bond from an acidic OH to another of its oxygens", "free_energy_kJ_per_mol": 3}]}, "its_clusters_with_outer_waters": [{"hydrogen_bonds_given_to_the_outer_waters": 3, "hydrogen_bonds_taken_from_them": 6, "ωB97M-V_charge_on_them_e": 0.13, "ωB97M-V_chemical_potential_less_that_with_no_outer_waters_kJ_per_mol": -11.0}, {"hydrogen_bonds_given_to_the_outer_waters": 3, "hydrogen_bonds_taken_from_them": 5, "ωB97M-V_charge_on_them_e": 0.15, "ωB97M-V_chemical_potential_less_that_with_no_outer_waters_kJ_per_mol": -15.3}, {"hydrogen_bonds_given_to_the_outer_waters": 3, "hydrogen_bonds_taken_from_them": 6, "ωB97M-V_charge_on_them_e": 0.14, "ωB97M-V_chemical_potential_less_that_with_no_outer_waters_kJ_per_mol": -0.6}]}, {"species": "[MoO₂(C₆H₇O₇)(OH)]", "spin": "singlet", "coordination_number": 6, "shape": "distorted octahedral", "opposite_each_other": ["O and carboxyl O (like atom 2) of C₆H₇O₇", "O and carboxyl O (like atom 4) of C₆H₇O₇"], "bonds_to_the_centre": [{"donor": "alcohol O of C₆H₇O₇", "B3LYP-D4_lengths_Å": [1.944], "ωB97M-V_bond_orders": [0.67]}, {"donor": "carboxyl O (like atom 4) of C₆H₇O₇", "B3LYP-D4_lengths_Å": [2.406], "ωB97M-V_bond_orders": [0.16]}, {"donor": "carboxyl O (like atom 2) of C₆H₇O₇", "B3LYP-D4_lengths_Å": [2.406], "ωB97M-V_bond_orders": [0.17]}, {"donor": "O", "B3LYP-D4_lengths_Å": [1.704, 1.707], "ωB97M-V_bond_orders": [1.72, 1.7]}, {"donor": "OH", "B3LYP-D4_lengths_Å": [1.91], "ωB97M-V_bond_orders": [0.78]}], "ωB97M-V_charges_e": {"Mo": 1.86, "C₆H₇O₇": -0.21, "OH": -0.4, "O, on average": -0.62}, "the_ligands'_movable_protons_are_on": {"carboxyl O (like atom 4)": 2, "carboxyl O (like atom 2)": 1}, "most_positive_proton": {"on": "O", "ωB97M-V_charge_e": 0.447, "B3LYP-D4_bond_length_Å": 0.978}, "ωB97M-V_levels_eV": {"highest filled": -10.664, "lowest empty": 0.252}, "ωB97M-V_dipole_D": 16.69, "ωB97M-V_SMD_solvation_energy_kJ_per_mol": -171.7, "B3LYP-D4_zero_point_energy_kJ_per_mol": 425.8, "symmetry_number": 0.5, "searched": {"relaxations by the learned potential": 924, "constitutions ranked by DFT": 90, "forms that DFT began to relax": 17}, "other_forms": [{"form": "[MoO(C₆H₆O₇)(OH)₂]", "spin": "singlet", "shape": "octahedral", "donors": {"alcohol O of C₆H₆O₇": 1, "carboxyl O (like atom 4) of C₆H₆O₇": 1, "carboxyl O (like atom 2) of C₆H₆O₇": 1, "OH": 2, "O": 1}, "the_ligands'_movable_protons_are_on": {"carboxyl O (like atom 4)": 2}, "free_energy_above_it_with_no_outer_waters_kJ_per_mol": {"ωB97M-V": 10.8, "PBE0-D3(BJ)": 5.3, "r²SCAN-D4": -0.1, "LC-ωPBE-D3(BJ)": 8.7}}], "B3LYP-D4_harmonic_wavenumbers_cm⁻¹": "38 57 60 79 108 125 137 145 159 170 204 219 236 246 264 273 297 300 318 369 378 412 493 501 509 544 586 588 614 625 642 666 675 706 761 792 818 887 912 937 943 947 977 1080 1098 1162 1177 1195 1209 1218 1278 1299 1318 1374 1384 1419 1448 1453 1695 1714 1754 3068 3074 3133 3137 3669 3672 3691 3759", "B3LYP-D4_atoms_Å": "Mo 0.000 0.000 0.000; O -1.717 -0.733 0.542; C -2.049 -2.094 0.545; C -3.562 -2.253 0.383; C -4.065 -1.715 -0.932; O -5.370 -1.447 -0.911; O -3.372 -1.565 -1.922; C -1.602 -2.741 1.873; C -0.164 -2.473 2.222; O 0.560 -1.659 1.650; O 0.272 -3.193 3.233; C -1.266 -2.730 -0.613; O -0.327 -2.112 -1.106; O -1.608 -3.944 -0.951; H -4.067 -1.743 1.215; H -3.845 -3.317 0.439; H -1.776 -3.827 1.874; H -2.213 -2.317 2.687; O 1.811 -0.444 -0.416; O -0.387 0.834 -1.434; O 0.138 1.205 1.201; H -5.662 -1.148 -1.794; H 1.198 -2.961 3.445; H -1.030 -4.288 -1.662; H 2.294 -0.966 0.246", "forms_compared_with_outer_waters": {"about": "Each is from its own search, and as DFT left it. Their free energies are by ωB97M-V and the learned potential's vibrations, and are unsure by about 10 kJ/mol. ", "forms": [{"form": "[MoO₂(C₆H₇O₇)(OH)]", "spin": "singlet", "shape": "octahedral", "donors": {"alcohol O of C₆H₇O₇": 1, "carboxyl O (like atom 4) of C₆H₇O₇": 1, "carboxyl O (like atom 2) of C₆H₇O₇": 1, "OH": 1, "O": 2}, "the_ligands'_movable_protons_are_on": {"carboxyl O (like atom 4)": 2, "carboxyl O (like atom 2)": 1}, "free_energy_kJ_per_mol": 0}, {"form": "[MoO(C₆H₆O₇)(OH)₂]", "spin": "singlet", "shape": "octahedral", "donors": {"alcohol O of C₆H₆O₇": 1, "carboxyl O (like atom 4) of C₆H₆O₇": 1, "carboxyl O (like atom 2) of C₆H₆O₇": 1, "OH": 2, "O": 1}, "the_ligands'_movable_protons_are_on": {"carboxyl O (like atom 4)": 2}, "free_energy_kJ_per_mol": 27}]}, "its_clusters_with_outer_waters": [{"hydrogen_bonds_given_to_the_outer_waters": 4, "hydrogen_bonds_taken_from_them": 7, "ωB97M-V_charge_on_them_e": 0.29, "B3LYP-D4_bonds_to_the_centre_Å": {"alcohol O of C₆H₇O₇": [1.939], "carboxyl O (like atom 2) of C₆H₇O₇": [2.34], "carboxyl O (like atom 4) of C₆H₇O₇": [2.362], "O": [1.709, 1.715], "OH": [1.91]}, "ωB97M-V_chemical_potential_less_that_with_no_outer_waters_kJ_per_mol": -34.8}], "the_first_cluster's_B3LYP-D4_atoms_Å": "Mo 0.000 0.000 0.000; O -1.900 -0.313 0.229; C -2.485 -1.587 0.334; C -3.931 -1.538 -0.160; C -4.029 -1.265 -1.643; O -5.256 -1.082 -2.074; O -3.049 -1.237 -2.380; C -2.422 -2.063 1.802; C -1.015 -2.101 2.342; O -0.097 -1.396 1.903; O -0.821 -2.946 3.313; C -1.626 -2.534 -0.513; O -0.479 -2.145 -0.803; O -2.094 -3.692 -0.799; H -4.480 -0.764 0.395; H -4.438 -2.494 0.043; H -2.886 -3.050 1.923; H -2.993 -1.346 2.416; O 1.749 -0.766 0.032; O 0.037 0.654 -1.585; O 0.150 1.353 1.033; H -5.269 -0.972 -3.092; H 0.186 -3.004 3.572; H -1.474 -4.231 -1.519; H 1.978 -1.547 0.612; O 2.628 -2.954 1.305; H 3.599 -2.826 1.186; H 2.343 -3.558 0.586; O -1.322 -2.650 -4.087; H -0.533 -2.045 -4.064; H -1.928 -2.253 -3.428; O -3.202 -1.913 -5.996; H -3.448 -2.693 -6.518; H -2.482 -2.222 -5.396; O 4.355 0.299 0.261; H 3.406 0.080 0.159; H 4.761 -0.562 0.487; O -0.960 -5.527 1.537; H -0.932 -4.887 2.267; H -1.404 -5.044 0.822; O 0.750 -0.897 -3.874; H 0.410 -0.291 -3.185; H 1.539 -1.296 -3.440; O 2.819 -1.864 -2.284; H 3.735 -1.578 -2.420; H 2.509 -1.385 -1.479; O -0.744 -4.806 -2.539; H 0.184 -4.727 -2.221; H -0.853 -4.093 -3.227; O -5.316 -0.806 -4.654; H -4.559 -1.242 -5.127; H -6.118 -1.191 -5.040; O 1.552 -4.063 -1.090; H 0.844 -3.411 -0.900; H 2.178 -3.530 -1.624; O 5.291 -2.328 0.928; H 5.749 -2.802 0.215; H 5.877 -2.408 1.698; O 1.662 -3.168 3.817; H 2.071 -3.160 2.910; H 1.868 -4.039 4.192"}], "run_times": ["a search by a learned potential (OrbMol-v2, with a cheap continuum), with single points by B3LYP-D4 in C-PCM water in PySCF, 2 runs (3 to 13 atoms): 18 to 114 s each on 8 vCPUs (AMD EPYC).", "relaxation of the likeliest forms by B3LYP-D4 in C-PCM water, in PySCF, 4 runs (13 to 21 atoms): 57 to 549 s each on 8 vCPUs (AMD EPYC, Intel Xeon).", "a search by a learned potential (OrbMol-v2, with a cheap continuum), with single points and forces by B3LYP-D4 in C-PCM water in PySCF (16 atoms): 176 s on 8 vCPUs (AMD EPYC).", "relaxation of the likeliest forms by B3LYP-D4 in C-PCM water, in PySCF (3 atoms): 17 s on 4 vCPUs (AMD EPYC).", "vibrations by B3LYP-D4 in C-PCM water, in PySCF, 3 runs (3 to 10 atoms): 5 to 217 s each on 4 vCPUs (AMD EPYC).", "def2-TZVPD single points in PySCF, in four functionals in SMD water, and in ωB97M-V also in C-PCM and a vacuum, 13 runs (3 to 21 atoms): 11 to 1,113 s each on 4 vCPUs (AMD EPYC, Intel Xeon).", "vibrations by B3LYP-D4 in C-PCM water, in PySCF, 5 runs (13 to 25 atoms): 215 to 1,093 s each on 16 vCPUs (AMD EPYC).", "a search for forms with more bound waters by a learned potential (OrbMol-v2, with a cheap continuum), with single points by B3LYP-D4 in C-PCM water in PySCF, 2 runs (16 to 28 atoms): 39 to 119 s each on 8 vCPUs (AMD EPYC, Intel Xeon).", "a search of outer waters by a learned potential (OrbMol-v2, with a cheap continuum), 12 runs (46 to 61 atoms): 706 to 1,247 s each on 32 vCPUs (AMD EPYC, Intel Xeon).", "relaxation with outer waters by B3LYP-D4 in C-PCM water, in PySCF, 14 runs (46 to 57 atoms): 554 to 1,346 s each on 16 vCPUs (AMD EPYC, Intel Xeon).", "a search of outer waters by a learned potential (OrbMol-v2, with a cheap continuum), with a closed-shell stand-in for the centre, 6 runs (46 to 61 atoms): 725 to 2,012 s each on 32 vCPUs (AMD EPYC, Intel Xeon).", "def2-TZVPD single points in PySCF, in three functionals in SMD water, 4 runs (46 to 49 atoms): 885 to 1,210 s each on 16 vCPUs (AMD EPYC, Intel Xeon).", "vibrations with outer waters by B3LYP-D4 in C-PCM water, in PySCF, 17 runs (46 to 61 atoms): 984 to 3,599 s each on 32 vCPUs (AMD EPYC, Intel Xeon).", "a search by a learned potential (OrbMol-v2, with a cheap continuum), with single points by B3LYP-D4 in C-PCM water in PySCF, 2 runs (21 to 31 atoms): 308 to 652 s each on 16 vCPUs (AMD EPYC, Intel Xeon).", "a search by a learned potential (OrbMol-v2, with a cheap continuum), with single points and forces by B3LYP-D4 in C-PCM water in PySCF, 3 runs (21 to 34 atoms): 368 to 1,700 s each on 16 vCPUs (AMD EPYC, Intel Xeon).", "def2-TZVPD single points in PySCF, in three functionals in SMD water, 8 runs (57 to 61 atoms): 830 to 2,233 s each on 32 vCPUs (AMD EPYC, Intel Xeon).", "relaxation of the likeliest forms by B3LYP-D4 in C-PCM water, in PySCF, 3 runs (25 to 28 atoms): 406 to 914 s each on 16 vCPUs (AMD EPYC, Intel Xeon).", "def2-TZVPD single points in PySCF, in four functionals in SMD water, and in ωB97M-V also in C-PCM and a vacuum, 11 runs (25 to 28 atoms): 871 to 1,551 s each on 8 vCPUs (AMD EPYC).", "relaxation with outer waters by B3LYP-D4 in C-PCM water, in PySCF, 4 runs (61 atoms): 1,481 to 2,959 s each on 32 vCPUs (AMD EPYC, Intel Xeon)."]}